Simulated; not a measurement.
{"formula": "CaCoFeF6", "space_group": "P4_2nm", "property": "piezoelectric response", "method": {"name": "r²SCAN+U (U = 2.3 eV on Co and 2.5 eV on Fe), from the Berry phases and stresses of strained cells, the Born charges and the vibrations at Γ, at 0 K, with those charges from Berry phases, and with the electronic permittivity in HSE06, in its magnetic order", "program": "dft", "known_error": "In our tests of r²SCAN on three crystals like wurtzite, d₃₃ was 2 to 20% from the measured one, and a soft crystal's coefficients, or those whose electrons' and atoms' parts largely cancel, can be much further off; none of those tests was on a magnet."}, "notes": ["Perturbation theory here doesn't take r²SCAN with spin, so the electronic permittivity, on which k² and g rest in part, is HSE06's. In our tests HSE06's electronic permittivity was 5% below the measured one in MnO, and 7 to 25% below PBEsol+U's in four oxides.", "The coefficients are the independent ones of one domain, in Voigt's notation, with x along a and y in the plane of a and b. e is for a held strain, and d for a free crystal. Both change sign in the inverted crystal.", "The remaining notes are on the crystal's structure and ground state.", "In our tests on five chlorides and bromides, the gap in r²SCAN with a U was up to 1.5 eV too narrow. We have tested no fluoride, whose gap may be several eV too narrow.", "r²SCAN+U can choose the wrong magnetic order, or give one to a crystal that really has none."], "caution": "Some of these results are doubtful; see the notes after them.", "structure": {"cell": {"a": 4.874, "c": 9.98}, "sites": [["Ca", "2a", 0, 0, 0], ["Co", "2a", 0, 0, 0.3327], ["Fe", "2a", 0, 0, 0.6671], ["F", "4c", 0.1811, 0.1811, 0.4968], ["F", "4c", 0.2054, 0.2054, 0.1775], ["F", "4c", 0.2071, 0.2071, 0.8261]], "relaxed_in": "r²SCAN+U (U = 2.3 eV on Co and 2.5 eV on Fe)", "starting_structure": "a calculated one from the Alexandria database"}, "values": {"largest_longitudinal_e_C_per_m2": 0.08, "largest_longitudinal_d_pC_per_N": 1.5, "largest_shear_d_pC_per_N": 3.8, "size_of_hydrostatic_d_pC_per_N": 0.0, "largest_longitudinal_g_mV_m_per_N": 23.4, "largest_thickness_coupling_k2_percent": 0.1, "largest_shear_thickness_coupling_k2_percent": 0.5, "largest_clamped_film_e31f_C_per_m2": 0.13, "largest_harvesting_figure_GPa": 0.26, "e_C_per_m2": {"e15": 0.1, "e31": 0.0, "e33": 0.02}, "d_pC_per_N": {"d15": 3.8, "d31": -0.1, "d33": 0.2}, "elastic_constants_GPa": {"C11": 109, "C12": 92.5, "C13": 78.6, "C33": 164, "C44": 26.7, "C66": 80.1}}, "ground_state": {"method": "r²SCAN+U", "program": "dft", "energy_above_hull_meV_per_atom": 41, "magnetic_order": "ferrimagnetic"}, "notes_on_the_results": {"notes": ["The longitudinal e is largest in size along any direction 52° from c, at +0.08 C/m². Of that, +0.01 comes from the electrons with the atoms held, and +0.07 from the atoms' shifts, to which the vibration at 117 cm⁻¹ (76% F and 16% Fe, by kinetic energy) gives +0.08.", "A plate's most nearly longitudinal thickness vibration has a coupling k² of up to 0.1%, with the plate's normal along (x, y, z) = (0.82, 0.00, 0.57). Along it, the static permittivity with the cell held is 7.1, and the stiffness against stretching is 125 GPa. A shear thickness vibration's k² is up to 0.5%, with the normal along any direction normal to c. Its motion is along (x, y, z) = (0.00, 0.00, 1.00) if the normal lies along x, with an e of 0.10 C/m² in size and a stiffness at zero field of 26.7 GPa. The static permittivity along that normal is 8.0.", "In a film that its substrate holds in the plane, the transverse coefficient e₃₁,f, which is the charge on its faces for a stretch in the plane, is up to 0.13 C/m² in size, with the film's normal along (x, y, z) = (0.61, 0.61, 0.50). With that normal, e₃₁,f is −0.13 C/m² for a stretch along (x, y, z) = (−0.35, −0.35, 0.87), against −0.05 for one across that. Of the −0.13, 0.00 comes from the electrons with the atoms held, and −0.13 from the atoms' shifts, to which the vibration at 117 cm⁻¹ (76% F and 16% Fe, by kinetic energy) gives −0.13. The harvesting figure e₃₁,f²/ε is up to 0.26 GPa, with the normal along (x, y, z) = (0.60, 0.60, 0.53), where the film's relative permittivity is 7.3.", "In size, the largest longitudinal d is 1.5 pC/N, along any direction 54° from c. The largest voltage coefficient g of a plate with electrodes on its faces, which is d over the free crystal's permittivity, both along its normal, is 23.4 mV m/N, along any direction 50° from c. The largest shear coefficient of any cut is 3.8 pC/N in size, with the field along any direction normal to c, and the shear in a plane that contains the field. The hydrostatic coefficient, which is the polarisation that an equal pressure on all sides gives, is 0.0 pC/N in size. For a field along the polar axis, in whichever sense gives the larger result, the least of the three principal strain coefficients is −0.1 pC/N. That is no further from zero than its error of 0.8 pC/N, so its sign isn't settled.", "For comparison, the crystal was relaxed again and calculated wholly in PBEsol, with a U of 3.32 eV on Co and 3.5 eV on Fe. Its volume there is 0.6% smaller. Its gap on the k-mesh is then 2.39 eV. That gives a largest longitudinal e of 0.08 C/m² and d of 1.4 pC/N. That relaxation, and any run in PBEsol with phonons or Berry phases, count in this record's times, but not in its values."]}, "run_times": {"this_property": ["r²SCAN+U finite-difference Γ-point phonons with their ground state (18 atoms, 75 k-points, spin-polarised): 12 min on 16 vCPUs (Intel Xeon).", "r²SCAN+U single point with Berry-phase polarisation, 10 runs (18 atoms, 75 k-points, spin-polarised): 28 to 70 s each on 4 vCPUs (Intel Xeon), summing to 7.7 min.", "r²SCAN+U single point with Berry-phase polarisation, 17 runs (18 atoms, 75 k-points, spin-polarised): 21 to 66 s each on 16 vCPUs (Intel Xeon), summing to 13 min.", "HSE06 single point (18 atoms, 18 k-points, spin-polarised): 2.1 min on 16 vCPUs (Intel Xeon).", "HSE06 DFPT permittivity and Born charges with their ground state (18 atoms, 18 k-points, further k-points of its own for the field's response, spin-polarised): 3.3 min on 32 vCPUs (Intel Xeon).", "PBEsol+U single point, 5 runs (18 atoms, spin-polarised): from 13 s (32 k-points, light settings) to 49 s (192 k-points) on 4 vCPUs (Intel Xeon), summing to 2.2 min.", "PBEsol+U search for the lowest filling of the orbitals, 2 runs (18 atoms, 18 k-points, spin-polarised, light settings): 18 to 75 s each on 4 vCPUs (Intel Xeon).", "PBEsol+U relaxation (18 atoms, 75 k-points, spin-polarised, 5 steps): 7 s on 16 vCPUs (AMD EPYC).", "PBEsol+U single point with band energies, 2 runs (18 atoms, 192 k-points, spin-polarised): 18 s (bands at 23 k-points) and 48 s (bands at 48 k-points) on 16 vCPUs (Intel Xeon).", "PBEsol+U DFPT Γ-point phonons, permittivity and Born charges with their ground state (18 atoms, 75 k-points, spin-polarised): 21 min on 16 vCPUs (Intel Xeon).", "PBEsol+U single point with Berry-phase polarisation, 5 runs (18 atoms, 75 k-points, spin-polarised): 25 to 86 s each on 4 vCPUs (Intel Xeon), summing to 4.2 min.", "Together these used 16 vCPU-hours."]}}